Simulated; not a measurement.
{"formula": "HfSiO4", "space_group": "I4_1/amd", "property": "a dopant's or impurity's charge states, levels and formation energy", "of": {"defect": "Se on O's site"}, "series": ["Guests on O's site in HfSiO4 (I4_1/amd)", "Se on O's site in different crystals"], "results": {"r²SCAN": {"method": {"name": "r²SCAN supercell at one k-point, searched from several starting structures in PBEsol, corrected for its size, and set against HSE06's band edges, with the energies of the states that are stable or nearly so from a larger supercell of 252 atoms", "program": "VASP 6.6.1 for the supercells and the alignment of the band edges, and our DFT code for the host's permittivities, gap in HSE06 and competing phases, with our own scripts for the search, the relaxations and the size correction", "known_error": "As it's run here, against 16 measured levels of s and p elements on a site (12 in Si or Ge), this method was 0.09 eV off on average, or 7% of the gap (34% at worst), where guessing mid-gap is 31% off. That passed our mark. It gave no value for 2 more. The tests of the method as it's run here weren't blind: the calculation, and our rules for which values count, were refined after results on those cases had been seen, though nothing was fitted to them. Formation energies were checked only for 8 interstitial 3d metals in Si, and were 0.43 eV (16%) from measured ones on average, and mostly too low.", "formation_energies": "They are VASP's, all lowered by 0.04 eV, which is our DFT code's difference from it on single points at a charge of 0, each with its own elements. That is because VASP's PAW files here are lighter. At a charge of +6 the shifted energy still lies about 0.22 eV above our DFT code's."}, "values": {"host_band_gap_in_HSE06_eV": 7.25, "stable_charges": [6, 5, 4, 1, 0, -2], "further_charges_may_be_stable": true, "transition_levels": [{"charges": "+6/+5", "above_valence_band_eV": 1.16, "below_conduction_band_eV": 6.08}, {"charges": "+5/+4", "above_valence_band_eV": 1.34, "below_conduction_band_eV": 5.9}, {"charges": "+4/+1", "above_valence_band_eV": 1.77, "below_conduction_band_eV": 5.48}, {"charges": "+1/0", "above_valence_band_eV": 2.19, "below_conduction_band_eV": 5.05}, {"charges": "0/-2", "above_valence_band_eV": 5.82, "below_conduction_band_eV": 1.42}], "formation_energy_with_fermi_level_at_valence_band_top_eV": {"+6": -6.03, "+5": -4.86, "+4": -3.52, "+3": -1.51, "+2": 0.01, "+1": 1.78, "0": 3.96, "-1": 10.17, "-2": 15.61}, "formation_energy_with_fermi_level_in_mid_gap_eV": 3.96, "growth_for_these_energies": {"favours_the_defect": "most", "chemical_potentials_from_elements_at_0_K_eV": {"Se": 0.0, "O": -3.5}, "in_equilibrium_with": ["solid HfSe₂ from the Materials Project", "solid SiO₂ from the Materials Project"]}, "unpaired_electrons": {"+6": 0, "+5": 1, "+4": 0, "+1": 1, "0": 0, "-2": 0}, "capture_of_a_carrier": {"charge_before": 1, "captures": "electron", "zero_phonon_line_eV": 5.06, "relaxation_energy_eV": 0.88, "mean_phonon_energy_meV": 70, "huang_rhys_factor": 12.5, "classical_barrier_to_nonradiative_capture_eV": 4.98, "emission_peak_if_radiative_eV": 4.18, "emission_width_at_300_K_eV": 0.62}}, "bader_charges": {"method": "Bader's partition of r²SCAN's density in our DFT code, on VASP's structures and spins, in units of e. They are usually much smaller than formal charges.", "by_the_cell's_charge": {"+6": {"guest": 2.05, "atom_that_it_replaces": -1.53, "nearest_neighbours": [{"element": "O", "count": 2, "mean_charge": -1.21, "in_the_perfect_crystal": -1.53}]}, "+5": {"guest": 1.51, "atom_that_it_replaces": -1.53, "nearest_neighbours": [{"element": "O", "count": 2, "mean_charge": -1.2, "in_the_perfect_crystal": -1.53}]}, "+4": {"guest": 0.98, "atom_that_it_replaces": -1.53, "nearest_neighbours": [{"element": "O", "count": 2, "mean_charge": -1.23, "in_the_perfect_crystal": -1.53}]}, "+1": {"guest": -0.68, "atom_that_it_replaces": -1.53, "nearest_neighbours": [{"element": "Hf", "count": 2, "mean_charge": 2.71, "in_the_perfect_crystal": 2.81}, {"element": "Si", "count": 1, "mean_charge": 3.24, "in_the_perfect_crystal": 3.32}]}, "0": {"guest": -1.2, "atom_that_it_replaces": -1.53, "nearest_neighbours": [{"element": "Hf", "count": 2, "mean_charge": 2.69, "in_the_perfect_crystal": 2.81}, {"element": "Si", "count": 1, "mean_charge": 3.23, "in_the_perfect_crystal": 3.32}]}, "−2": {"atom_that_it_replaces": -1.53, "nearest_neighbours": [{"element": "Hf", "count": 2, "mean_charge": 2.65, "in_the_perfect_crystal": 2.81}, {"element": "Si", "count": 1, "mean_charge": 1.93, "in_the_perfect_crystal": 3.32}, {"element": "O", "count": 6, "mean_charge": -1.52, "in_the_perfect_crystal": -1.53}]}}}, "second_code": {"method": "Our DFT code repeated the stable states in r²SCAN as single points on VASP's structures and spins, with its own PAW files and its own energies of the elements. It then searched each for a lower electronic state, with the spin free and the atoms held. The structures, the band edges, any change in a larger supercell and any hydrogen-like estimate are taken from the first calculation, so those aren't checked.", "levels_above_valence_band": {"(+6/+5)": {"VASP_eV": 1.16, "dft_eV": 1.2, "difference_as_percent_of_the_gap": 0.5}, "(+5/+4)": {"VASP_eV": 1.34, "dft_eV": 1.39, "difference_as_percent_of_the_gap": 0.6}, "(+4/+1)": {"VASP_eV": 1.77, "dft_eV": 1.81, "difference_as_percent_of_the_gap": 0.6}, "(+1/0)": {"VASP_eV": 2.19, "dft_eV": 2.2, "difference_as_percent_of_the_gap": 0.2}, "(0/−2)": {"VASP_eV": 5.82, "dft_eV": 5.86, "difference_as_percent_of_the_gap": 0.6}}, "formation_energy_from_the_elements_in_mid_gap": {"VASP_eV": 7.5, "dft_eV": 7.46, "difference_as_percent": -0.5}, "search_by_charge": {"+6": "It found no state more than 0.05 eV lower.", "+5": "It found no state more than 0.05 eV lower.", "+4": "It found no state more than 0.05 eV lower.", "+1": "It found no state more than 0.05 eV lower.", "0": "It found no state more than 0.05 eV lower.", "−2": "It found no state more than 0.05 eV lower."}}, "g0w0": {"method": "Our DFT code ran G₀W₀ from r²SCAN, without spin–orbit coupling, on the host's own cell, with a k-mesh of 3×3×3, and on the defect's closed shells, with the supercell's 96 sites and one k-point. A closed shell's quasiparticle gives the level with the atoms held, and our own code corrects that for the cell's size, taking its charge as a point. VASP's energy of the relaxation that follows is added where an electron leaves, and subtracted where one arrives. A level that takes several electrons at once is the mean of its steps. These levels weren't converged in the cell's size or checked against measurements, and a d or f level can depend strongly on the functional from which G₀W₀ starts.", "host's_gap_eV": 8.12, "levels": {"(+6/+5)": {"r²SCAN's_level_as_percent_of_HSE06's_gap": 16, "G₀W₀'s_level_above_its_valence_band_eV": 1.62, "as_percent_of_its_gap": 20, "steps": [{"from_charge": 6, "to_charge": 5, "G₀W₀'s_level_with_the_atoms_held_eV": 4.36, "change_in_a_larger_supercell_eV": -0.1}]}, "(+5/+4)": {"r²SCAN's_level_as_percent_of_HSE06's_gap": 19, "G₀W₀'s_level_above_its_valence_band_eV": 1.62, "as_percent_of_its_gap": 20, "steps": [{"from_charge": 4, "to_charge": 5, "G₀W₀'s_level_with_the_atoms_held_eV": 0.62, "change_in_a_larger_supercell_eV": -0.06}]}, "(+4/+1)": {"r²SCAN's_level_as_percent_of_HSE06's_gap": 24, "G₀W₀'s_level_above_its_valence_band_eV": 2.12, "as_percent_of_its_gap": 26, "steps": [{"from_charge": 4, "to_charge": 3, "G₀W₀'s_level_with_the_atoms_held_eV": 5.02, "change_in_a_larger_supercell_eV": -0.18}, {"from_charge": 2, "to_charge": 3, "G₀W₀'s_level_with_the_atoms_held_eV": 0.29, "change_in_a_larger_supercell_eV": -0.29}, {"from_charge": 2, "to_charge": 1, "G₀W₀'s_level_with_the_atoms_held_eV": 4.73, "r²SCAN's_relaxation_energy_eV": 2.42, "change_in_a_larger_supercell_eV": -0.1}]}, "(+1/0)": {"r²SCAN's_level_as_percent_of_HSE06's_gap": 30, "G₀W₀'s_level_above_its_valence_band_eV": 2.53, "as_percent_of_its_gap": 31, "steps": [{"from_charge": 0, "to_charge": 1, "r²SCAN's_relaxation_energy_eV": 0.79, "change_in_a_larger_supercell_eV": 0.01}]}}}}, "HSE06": {"method": {"name": "HSE06 supercell at one k-point, with the atoms relaxed from where r²SCAN left them after a search in PBEsol, and also from where the other hybrid did, and corrected for its size, with r²SCAN's changes of energy in a larger supercell of 252 atoms", "program": "Our DFT code, after the semilocal runs in VASP 6.6.1, with our own scripts for the search, the relaxations and the size correction", "known_error": "As it's run here, against 18 measured levels of s and p elements on a site (13 in Si or Ge), this method was 0.08 eV off on average, or 9% of the gap (36% at worst), and mostly too high, where guessing mid-gap is 32% off. That passed our mark. The tests of the method as it's run here weren't blind: the calculation, and our rules for which values count, were refined after results on those cases had been seen, though nothing was fitted to them."}, "values": {"host_band_gap_eV": 7.25, "stable_charges": [6, 4, 2, 1, 0, -2], "further_charges_may_be_stable": true, "transition_levels": [{"charges": "+6/+4", "above_valence_band_eV": 1.35, "below_conduction_band_eV": 5.9}, {"charges": "+4/+2", "above_valence_band_eV": 1.9, "below_conduction_band_eV": 5.34}, {"charges": "+2/+1", "above_valence_band_eV": 1.98, "below_conduction_band_eV": 5.26}, {"charges": "+1/0", "above_valence_band_eV": 2.15, "below_conduction_band_eV": 5.09}, {"charges": "0/-2", "above_valence_band_eV": 5.89, "below_conduction_band_eV": 1.35}]}}, "DD-RSH-CAM": {"method": {"name": "DD-RSH-CAM supercell at one k-point, with the atoms relaxed from where r²SCAN left them after a search in PBEsol, and also from where the other hybrid did, and corrected for its size, with r²SCAN's changes of energy in a larger supercell of 252 atoms", "program": "Our DFT code, after the semilocal runs in VASP 6.6.1, with our own scripts for the search, the relaxations and the size correction", "known_error": "As it's run here, against 16 measured levels of s and p elements on a site (13 in Si or Ge), this method was 0.10 eV off on average, or 10% of the gap (42% at worst), and mostly too high, where guessing mid-gap is 31% off. That passed our mark. It gave no value for 2 more. The tests of the method as it's run here weren't blind: the calculation, and our rules for which values count, were refined after results on those cases had been seen, though nothing was fitted to them."}, "values": {"host_band_gap_eV": 8.89, "stable_charges": [6, 4, 2, 1, 0, -2], "further_charges_may_be_stable": true, "transition_levels": [{"charges": "+6/+4", "below_conduction_band_eV": 6.46}, {"charges": "+4/+2", "above_valence_band_eV": 2.99, "below_conduction_band_eV": 5.91}, {"charges": "+2/+1", "above_valence_band_eV": 3.0, "below_conduction_band_eV": 5.89}, {"charges": "+1/0", "above_valence_band_eV": 3.16, "below_conduction_band_eV": 5.73}, {"charges": "0/-2", "above_valence_band_eV": 7.09, "below_conduction_band_eV": 1.8}]}}}, "formation_energy_from_the_elements_in_mid_gap": {"about": "The guest comes from its element at 0 K, and any atom that it replaces returns to its own, so no compound limits their chemical potentials. The Fermi level is in the middle of HSE06's gap, and each method has its own lowest charge there. The elements have r²SCAN's structures and magnetic orders in each method, but for weak moments and moves worth under 0.05 eV, and any change that r²SCAN found in a larger supercell is added in each. Unless it's noted otherwise, the r²SCAN and rev-vdW-DF2 values are VASP's, shifted by our DFT code's difference from it on single points in r²SCAN. The HSE06 value comes from the same code and supercells as its levels, with no dispersion forces. The rev-vdW-DF2 value comes from single points in VASP on r²SCAN's structures and spins, at each charge within 0.5 eV of the lowest in r²SCAN. HSE06's and rev-vdW-DF2's formation energies haven't been checked against measurements.", "r²SCAN": {"program": "VASP, shifted towards our DFT code", "charge": 0, "energy_eV": 7.46}, "HSE06": {"program": "our DFT code", "charge": 0, "energy_eV": 7.3, "by_charge_with_fermi_level_at_valence_band_top_eV": {"+6": -3.33, "+4": -0.64, "+2": 3.16, "+1": 5.15, "0": 7.3, "−2": 19.09}}, "rev-vdW-DF2": {"program": "VASP, shifted towards our DFT code", "charge": 0, "energy_eV": 7.54}, "agreement": {"on_the_sign": "they agree", "spread_eV": 0.24, "spread_as_percent_of_the_mean_size": 3}}, "explaining_quantities": {"about": "These are for the first supercell, and the charges that came out stable, except those whose energy is only an estimate. Each functional relaxes from the last one's structure, and stops once it's predicted to gain under 8 meV more (16 in r²SCAN, after its first step), so distances may be a few hundredths of an Å off its own minimum, or still the last one's. One k-point can split bonds that should be equal, by as much as 6% for a soft centre in a narrow gap, and so a splitting of that size doesn't show a real distortion. A guest's move off its site may be false too. Orbitals are Kohn–Sham ones at the supercell's one k-point, which misses the band edges, and count from that functional's own valence-band top with no correction for the cell's charge, so they aren't transition levels. The nearest atoms needn't all be bonded.", "host_band_edges_on_r²SCAN's_structure_with_the_mean_potentials_aligned": {"r²SCAN": {"valence_band_top_eV": 0.0, "conduction_band_bottom_eV": 5.95}, "HSE06": {"valence_band_top_eV": -0.82, "conduction_band_bottom_eV": 6.43}}, "host_static_permittivity_in_r²SCAN_principal_values": [11.6, 11.6, 11.6], "r²SCAN": {"moments_and_shares": "within VASP's atomic spheres", "by_charge": {"+6": {"nearest_atoms_Å": {"O": [1.75, 2.04, 2.06]}, "guest_off_its_site_Å": 1.24, "largest_move_of_a_host_atom_Å": 2.34, "the_cell's_moment_μB": 0, "highest_filled_orbital": {"eV": -0.04, "percent_on_the_guest": 0}, "lowest_empty_orbital": {"eV": 3.93, "percent_on_the_guest": 48}}, "+5": {"nearest_atoms_Å": {"O": [1.77]}, "guest_off_its_site_Å": 1.21, "largest_move_of_a_host_atom_Å": 2.3, "the_cell's_moment_μB": 1, "moment_on_the_guest_μB": 0.46, "highest_filled_orbital": {"eV": 0.79}, "lowest_empty_orbital": {"eV": 2.16, "percent_on_the_guest": 56}}, "+4": {"nearest_atoms_Å": {"O": [1.82]}, "guest_off_its_site_Å": 1.11, "largest_move_of_a_host_atom_Å": 2.29, "the_cell's_moment_μB": 0, "highest_filled_orbital": {"eV": 1.6, "percent_on_the_guest": 55}, "lowest_empty_orbital": {"eV": 4.01, "percent_on_the_guest": 40}}, "+1": {"nearest_atoms_Å": {"Si": [2.14], "Hf": [2.46, 2.62]}, "guest_off_its_site_Å": 0.45, "largest_move_of_a_host_atom_Å": 0.52, "the_cell's_moment_μB": 1, "moment_on_the_guest_μB": 0.47, "highest_filled_orbital": {"eV": 0.69, "percent_on_the_guest": 39}, "lowest_empty_orbital": {"eV": 1.65, "percent_on_the_guest": 60}}, "0": {"nearest_atoms_Å": {"Si": [2.08], "Hf": [2.44, 2.56]}, "guest_off_its_site_Å": 0.43, "largest_move_of_a_host_atom_Å": 0.44, "the_cell's_moment_μB": 0, "highest_filled_orbital": {"eV": 1.51, "percent_on_the_guest": 59}, "lowest_empty_orbital": {"eV": 5.94, "percent_on_the_guest": 1}}, "-2": {"nearest_atoms_Å": {"Si": [2.4], "Hf": [2.55], "O": [2.59, 2.77, 2.77, 2.82, 2.92, 2.92]}, "guest_off_its_site_Å": 0.31, "largest_move_of_a_host_atom_Å": 1.02, "the_cell's_moment_μB": 0, "highest_filled_orbital": {"eV": 3.13, "percent_on_the_guest": 0}, "lowest_empty_orbital": {"eV": 5.97, "percent_on_the_guest": 0}}}}, "HSE06": {"moments_and_shares": "Hirshfeld's and Voronoi's, in our DFT code", "nearest_atoms_of_the_replaced_atom_Å": {"Si": [1.62]}, "by_charge": {"+6": {"nearest_atoms_Å": {"O": [1.73, 1.92]}, "guest_off_its_site_Å": 1.24, "largest_move_of_a_host_atom_Å": 2.35, "the_cell's_moment_μB": 0, "highest_filled_orbital": {"eV": -0.03, "percent_on_the_guest": 0}, "lowest_empty_orbital": {"eV": 5.47, "percent_on_the_guest": 33}}, "+4": {"nearest_atoms_Å": {"O": [1.8]}, "guest_off_its_site_Å": 1.12, "largest_move_of_a_host_atom_Å": 2.29, "the_cell's_moment_μB": 0, "highest_filled_orbital": {"eV": 1.96, "percent_on_the_guest": 56}, "lowest_empty_orbital": {"eV": 5.42, "percent_on_the_guest": 40}}, "+2": {"nearest_atoms_Å": {"O": [1.84], "Si": [2.2]}, "guest_off_its_site_Å": 0.86, "largest_move_of_a_host_atom_Å": 0.61, "the_cell's_moment_μB": 0, "highest_filled_orbital": {"eV": 0.91, "percent_on_the_guest": 43}, "lowest_empty_orbital": {"eV": 4.69, "percent_on_the_guest": 42}}, "+1": {"nearest_atoms_Å": {"Si": [2.15], "Hf": [2.47, 2.62]}, "guest_off_its_site_Å": 0.44, "largest_move_of_a_host_atom_Å": 0.55, "the_cell's_moment_μB": 1, "moment_on_the_guest_μB": 0.64, "highest_filled_orbital": {"eV": 0.99, "percent_on_the_guest": 44}, "lowest_empty_orbital": {"eV": 2.82, "percent_on_the_guest": 61}}, "0": {"nearest_atoms_Å": {"Si": [2.08], "Hf": [2.44, 2.56]}, "guest_off_its_site_Å": 0.45, "largest_move_of_a_host_atom_Å": 0.45, "the_cell's_moment_μB": 0, "highest_filled_orbital": {"eV": 1.87, "percent_on_the_guest": 59}, "lowest_empty_orbital": {"eV": 7.19, "percent_on_the_guest": 3}}, "-2": {"nearest_atoms_Å": {"Hf": [2.54], "O": [2.59, 2.76, 2.76, 2.82, 2.92, 2.92]}, "guest_off_its_site_Å": 0.31, "largest_move_of_a_host_atom_Å": 1.02, "the_cell's_moment_μB": 0, "highest_filled_orbital": {"eV": 3.48, "percent_on_the_guest": 0}, "lowest_empty_orbital": {"eV": 7.25, "percent_on_the_guest": 0}}}}, "DD-RSH-CAM": {"moments_and_shares": "Hirshfeld's and Voronoi's, in our DFT code", "nearest_atoms_of_the_replaced_atom_Å": {"Si": [1.61]}, "by_charge": {"+6": {"nearest_atoms_Å": {"O": [1.7, 1.87]}, "guest_off_its_site_Å": 1.27, "the_cell's_moment_μB": 0, "highest_filled_orbital": {"eV": -0.01, "percent_on_the_guest": 0}, "lowest_empty_orbital": {"eV": 7.27, "percent_on_the_guest": 27}}, "+4": {"nearest_atoms_Å": {"O": [1.77]}, "guest_off_its_site_Å": 1.15, "the_cell's_moment_μB": 0, "highest_filled_orbital": {"percent_on_the_guest": 58}, "lowest_empty_orbital": {"eV": 7.2, "percent_on_the_guest": 39}}, "+2": {"nearest_atoms_Å": {"O": [1.82], "Si": [2.21]}, "guest_off_its_site_Å": 0.8, "largest_move_of_a_host_atom_Å": 0.62, "the_cell's_moment_μB": 0, "highest_filled_orbital": {"eV": 1.19, "percent_on_the_guest": 48}, "lowest_empty_orbital": {"eV": 6.35, "percent_on_the_guest": 41}}, "+1": {"nearest_atoms_Å": {"Si": [2.16], "Hf": [2.49], "O": [2.69, 2.7]}, "guest_off_its_site_Å": 0.37, "largest_move_of_a_host_atom_Å": 0.57, "the_cell's_moment_μB": 1, "moment_on_the_guest_μB": 0.69, "highest_filled_orbital": {"eV": 1.33, "percent_on_the_guest": 48}, "lowest_empty_orbital": {"eV": 4.45, "percent_on_the_guest": 64}}, "0": {"nearest_atoms_Å": {"Si": [2.08], "Hf": [2.56]}, "guest_off_its_site_Å": 0.39, "largest_move_of_a_host_atom_Å": 0.45, "the_cell's_moment_μB": 0, "highest_filled_orbital": {"eV": 2.27, "percent_on_the_guest": 62}, "lowest_empty_orbital": {"eV": 8.82, "percent_on_the_guest": 3}}, "-2": {"nearest_atoms_Å": {"Hf": [2.42, 2.54], "O": [2.58, 2.77, 2.78, 2.82, 2.92, 2.92]}, "guest_off_its_site_Å": 0.3, "largest_move_of_a_host_atom_Å": 1.02, "the_cell's_moment_μB": 0, "highest_filled_orbital": {"eV": 3.99, "percent_on_the_guest": 0}, "lowest_empty_orbital": {"eV": 8.9, "percent_on_the_guest": 0}}}}}, "structure": {"host": {"relaxed_in": "r²SCAN", "relaxed_by": "our DFT code", "origin_choice": 2, "cell": {"a": 6.581, "c": 5.971}, "sites": [["Hf", "4a", 0, 0.75, 0.125], ["Si", "4b", 0, 0.25, 0.375], ["O", "16h", 0, 0.0654, 0.1948]], "starting_structure": "a measured one from the Crystallography Open Database"}, "defect_in_r²SCAN": {"supercell_vectors_Å": [[6.581, -6.581, 5.971], [6.581, 6.581, 5.971], [-6.581, -6.581, 5.971]], "the_16_nearest_atoms_from_the_guest_by_charge_Å": {"+6": [["O", -1.02, 0.19, 1.29], ["O", 0.53, 1.64, -0.32], ["O", 1.5, 0.26, 1.37], ["O", -1.29, 0.26, -1.58], ["Si", 1.71, 1.93, 1.05], ["Hf", 0.32, 0.34, -3.03], ["O", -0.98, -2.88, 0.59], ["O", 2.16, 0.25, -2.23], ["Si", -2.94, 0.29, -1.14], ["O", -3.12, -0.94, -0.11], ["O", 0.47, 2.24, 2.33], ["Hf", 0.21, 0.22, 3.28], ["O", 1.41, -2.92, 0.62], ["O", 0.23, -1.77, 2.82], ["Hf", 0.2, -3.16, -1.26], ["Si", 0.21, -2.97, 1.72]], "+5": [["O", -0.85, 0.21, 1.43], ["O", 0.63, 1.64, -0.26], ["O", 1.74, 0.32, 1.51], ["O", -1.67, 0.38, -2.29], ["Si", 1.84, 1.93, 1.08], ["O", -2.87, -0.88, -0.16], ["O", -0.83, -2.83, 0.63], ["Hf", 0.32, 0.37, -3.0], ["O", 2.23, 0.27, -2.18], ["Si", -2.92, 0.35, -1.22], ["O", -2.9, 1.55, -0.11], ["Hf", 0.41, 0.26, 3.3], ["O", 0.62, 2.28, 2.38], ["O", 1.56, -2.91, 0.66], ["O", 0.4, -1.74, 2.86], ["Hf", 0.35, -3.13, -1.21]], "+4": [["O", -0.83, 0.23, 1.51], ["O", 0.71, 1.68, -0.09], ["O", 1.82, 0.37, 1.73], ["Hf", 0.26, 0.38, -2.83], ["O", -1.79, 0.4, -2.28], ["Si", 1.85, 1.93, 1.23], ["O", -2.88, -0.87, -0.04], ["O", 2.22, 0.3, -2.04], ["O", -0.84, -2.85, 0.78], ["Si", -2.94, 0.37, -1.1], ["Hf", 0.36, -3.1, -1.05], ["O", -2.9, 1.56, 0.02], ["O", 0.31, -1.7, -2.84], ["O", 1.57, -2.94, 0.82], ["Hf", 0.43, 0.27, 3.4], ["O", 0.42, -1.73, 3.0]], "+1": [["Si", -0.4, 1.78, 1.14], ["Hf", -0.46, -2.33, -0.67], ["Hf", -0.39, 1.35, -2.21], ["O", -0.43, -0.8, -2.53], ["O", -0.48, 2.66, -0.18], ["O", 2.71, 0.09, 0.46], ["O", 0.85, -2.24, 1.37], ["O", 1.69, 1.42, -1.72], ["O", 1.63, -2.1, -1.02], ["O", 0.84, 1.69, 2.15], ["O", -1.6, -2.09, 1.29], ["O", -1.65, 1.51, 2.08], ["Si", -0.39, -2.03, 2.39], ["O", -2.42, 1.27, -1.65], ["Si", 2.88, 1.34, -0.6], ["O", -2.47, -2.01, -1.01]], "0": [["Si", -0.41, 1.68, 1.15], ["Hf", -0.46, -2.31, -0.64], ["Hf", -0.38, 1.33, -2.16], ["O", -0.42, -0.82, -2.52], ["O", -0.48, 2.67, -0.11], ["O", 0.86, -2.27, 1.41], ["O", 1.74, 1.42, -1.71], ["O", 0.82, 1.67, 2.2], ["O", 1.66, -2.15, -0.98], ["O", 2.92, 0.08, 0.51], ["O", -1.61, -2.14, 1.34], ["O", -1.64, 1.51, 2.15], ["Si", -0.39, -2.05, 2.42], ["O", -2.44, 1.29, -1.65], ["Si", 2.91, 1.31, -0.57], ["O", -2.48, -2.05, -0.98]], "-2": [["Si", 0.01, 2.11, 1.16], ["Hf", 0.01, -2.3, -0.79], ["Hf", 0.01, 1.21, -2.24], ["O", 0.02, 2.55, -0.46], ["O", -1.24, 1.38, 2.05], ["O", 1.26, 1.38, 2.05], ["O", 0.01, -0.94, -2.66], ["O", -1.24, -2.34, 1.23], ["O", 1.25, -2.34, 1.23], ["O", -2.1, 1.23, -1.85], ["O", 2.11, 1.22, -1.84], ["Si", 0.01, -2.21, 2.27], ["O", -2.07, -2.21, -1.14], ["O", 2.08, -2.21, -1.14], ["O", -3.25, -0.04, 0.36], ["O", 3.26, -0.04, 0.36]]}}}, "notes": {"on all the methods": ["Charges from +6 to −2 were calculated, in a supercell of 96 atoms whose images lie 11.1 Å apart. There, at one mean-value k-point, away from Γ, VASP relaxed 157 defect structures with PBEsol, and then, with r²SCAN, the best at each charge that the defect held. A relaxation stops, often at its first step in the second functional, once it is predicted to gain under 4 meV more in the first or 8 meV in the second (16 after its first step), and that gain is counted. One that runs out of steps may have up to 50 meV left. The size correction (after Kumagai and Oba) uses a static permittivity of 11.6. Of the structures in PBEsol, 88 began from random distortions, at charges of +6, +5, +4, +2, +1, 0, −1 and −2, and nine of these came to no usable end. Where PBEsol left other forms near the best there, the lowest few were relaxed in r²SCAN too. Last, 14 in PBEsol began from the best structure of a nearby charge, which led to a lower state at a charge of +3. That stage, with its finds carried to nearby charges, lowered the first supercell's own state by 0.25 eV at +6, 0.79 eV at +4 and 0.69 eV at +3. Since the first supercell's size can decide between close structures, two more of them, at charges of +6 and 0, were relaxed in r²SCAN in a larger one too. No clearly lower state came of that.", "No charge more positive than +6 was calculated, though it may reach one, so a level may be missing, and the formation energy too high.", "An electron that might trap itself beside it wasn't sought.", "Only the nearest neighbours are listed, so longer bonds may be left out.", "Every value leaves out spin–orbit coupling, which in r²SCAN hardly changes the host's gap.", "The host was relaxed with its symmetry kept. On a coarser k-mesh that both codes took, VASP's gap with the supercell's PAW files differs from our DFT code's in HSE06 by −0.108 eV (−1.5%), and in DD-RSH-CAM by −0.195 eV (−2.2%). The conduction-band bottom is set by our DFT code's gap, so depths below it from VASP's cells would change by as much against VASP's own.", "DD-RSH-CAM's share of exact exchange comes from the electronic permittivity in r²SCAN, and wasn't made self-consistent. Fitted to the screening in the random-phase approximation on r²SCAN's bands, its inverse range is 1.49 Å⁻¹.", "The search can still miss a lower structure. In 91 settled defects of a random sample, twelve further random starting structures at each charge that they held lowered the least energy at some Fermi level by over 0.1 eV in 11, in r²SCAN's first supercell. The median of those falls was 0.4 eV (17% of the gap), and the largest 1.9 eV. Counting unstable charges too, 27 of 424 states fell by over 0.1 eV. This record's values include no such further random structures.", "At a charge of +6, the search's last stage replaced its earlier state, for a gain of under 0.5 eV. That earlier state could still be the lower in a larger supercell or a hybrid.", "To scale any error here, 0.1 eV is 1.4% of this crystal's gap in HSE06. The tests and other runs of ours that the methods' notes cite mostly used earlier builds of the programs."], "on r²SCAN": ["Aligned by the mean electrostatic potential, HSE06's valence-band top lies 0.82 eV below r²SCAN's, and its conduction-band bottom 0.48 eV above r²SCAN's, whose gap is 5.95 eV with the supercell's settings. Unless it is said below, a deep level stays put while those edges move, so its depth changes by that edge's shift.", "With r²SCAN, VASP also relaxed the states that are stable or nearly so in a larger supercell, of 252 atoms whose images lie 14.5 Å apart, and corrected them likewise. That changed their energies by +0.55 eV at +6, +0.46 eV at +5, +0.39 eV at +4, +0.21 eV at +3, −0.08 eV at +2, −0.18 eV at +1, −0.17 eV at 0, −0.16 eV at −1 and −0.11 eV at −2. The results include those changes, while the structures and the relaxation that follows a capture are the first cell's. Any other charge takes the change of the nearest one that was repeated. Counting from the valence-band top, the first cell alone gave (+6/+5) at 1.26 eV; (+5/+4) at 1.40 eV; (+4/+1) at 1.96 eV; (+1/0) at 2.18 eV; (0/−2) at 5.79 eV. A still larger cell might move (+4/+1) and the formation energy by up to as much again, either way.", "The level (+4/+1) takes more than one electron at once (negative U), and there the charge +3 lies 0.25 eV higher and +2 lies 0.00 eV higher. The level (0/−2) takes more than one electron at once (negative U), and there the charge −1 lies 0.38 eV higher.", "At a charge of 0, it has 1 Si at 2.08 Å and 2 Hf at 2.44 to 2.56 Å, where O had 1 Si at 1.62 Å and 2 Hf at 2.12 to 2.26 Å, and lies 0.4 Å off the site. At a charge of +1, with one unpaired electron and 61% of the atoms' spin on one Se, it has 1 Si at 2.14 Å and 2 Hf at 2.46 to 2.62 Å, where O had 1 Si at 1.62 Å and 2 Hf at 2.12 to 2.26 Å, and lies 0.4 Å off the site.", "At a charge of +2 it or the atoms near it can rearrange, but the best such structure that was found misses being stable by 0.00 eV where it comes nearest: it has 1 O at 1.89 Å and 1 Si at 2.20 Å, where O had 1 Si at 1.62 Å and 2 Hf at 2.12 to 2.26 Å (of which 2 Hf are now 2.54 to 2.77 Å away), and lies 0.8 Å off the site.", "At a charge of +1 the defect can capture an electron from the conduction-band bottom, which frees 5.06 eV. The atoms then move, by 1.5 amu^½ Å in mass-weighted distance, and give 0.88 eV to phonons, so the emission peaks at 4.18 eV. Of that relaxation, 0.36 eV is the correction for the cell's size, mostly for the ions' polarisation beyond it. The motion and its forces are only those within the cell. By the forces that set off that motion, the phonons' mean energy is 70 meV, and so the Huang–Rhys factor is 12. That makes the band 0.58 eV wide at half its height in the cold, and 0.62 eV at 300 K. The two states' parabolas cross 5.0 eV up, which is the classical barrier to capture without light. Any error in HSE06's gap passes into these energies. Stiff modes rule the phonons' mean energy, so the Huang–Rhys factor is a lower bound. The electron is taken from its band's edge, though by this method it first traps itself in this crystal, by 0.55 eV, which would lower the zero-phonon line by as much. In our tests of an earlier version of this method in GaN, emission peaks were 0.15 to 0.9 eV too low, or 4 to 26% of its gap.", "At a charge of +6 the correction for the cell's size is 5.3 eV. It takes the charge as a point, and hasn't been tested here at so high a charge, so what rests on that state is less sure than usual.", "O₂ is taken as no richer than at 1000 K and 1 bar, and all else is at 0 K. With the Fermi level less than 1.00 eV above the valence-band top its energy is below zero, so it would form until it had pushed the Fermi level back.", "The size correction reaches 5.3 eV in the first supercell, so the energy at a charge of +6, +5 and +4 is less sure. The charge +5 is stable by only 0.09 eV, which is within this method's error, so it may not be stable at all. Its structure at a charge of +6 isn't described here, and may differ by bonds that are broken or made. HSE06 often makes so wide a gap too narrow, by a few tenths of an eV or, in the widest, by over 2 eV, so levels may lie further from one edge or both than is given, and one just inside the true gap may be missed. The edges' error also passes into the formation energies of charged states, and of those with a shallow or localised carrier.", "The chemical potentials rest on energies at 0 K in r²SCAN, by our DFT code, of the elements, the host and any competing phases, each relaxed within its symmetry and searched for lower magnetic states in small cells. Those phases were picked from lists of known and predicted crystals by earlier calculations and learned potentials' estimates, so one may have been missed. Unmeasured cells that seem to be only the host with a little of the guest weren't counted.", "The formation energy depends only on the difference between the two chemical potentials, and other pairs may give the same.", "Between the charges 0 and −2 this Se's Bader charge changes by only 0.14 e, so the carriers that make that difference probably lie mostly on the host's atoms."], "on HSE06": ["Our DFT code then relaxed the perfect cell and ten of the defect's structures in HSE06, on the same lattice. The perfect cell's atoms moved by up to 0.01 Å, which gained 0.07 eV, and the defect's structures were given the same moves beforehand. The valence-band top and the gap of 7.24 eV are HSE06's by our DFT code for the crystal's own cell, whose atoms were relaxed likewise, but on a k-mesh and with its symmetry kept. That hardly changed the gap.", "At each structure's end our DFT code searched for a lower electronic state, with the net spin free. The atoms were held in that search, so it can miss a state that is lower only once they have moved. For the states that count it found none more than 0.03 eV lower.", "At a charge of +6 the defect was also relaxed from the structure and spin that it has in DD-RSH-CAM, which gave the state that counts, whose gain on relaxing is from there.", "With r²SCAN, VASP also relaxed the states that are stable or nearly so in a larger supercell, of 252 atoms whose images lie 14.5 Å apart, and corrected them likewise. That changed their energies by +0.55 eV at +6, +0.46 eV at +5, +0.39 eV at +4, +0.21 eV at +3, −0.08 eV at +2, −0.18 eV at +1, −0.17 eV at 0, −0.16 eV at −1 and −0.11 eV at −2. HSE06 wasn't run in that cell, and its energies at those charges are given the same changes. A still larger cell might move a level by up to as much again, either way. Any other charge takes the change of the nearest one that was repeated.", "As the Fermi level rises through the gap, the defect's charge goes from +6 to +4, then +2, then +1, then 0, then −2. (+6/+4) lies 1.35 eV above the valence-band top and 5.90 eV below the conduction-band bottom. It takes more than one electron at once, but there the charge +5 lies 0.03 eV higher, so near that a negative U isn't shown. (+4/+2) lies 1.90 eV above the valence-band top and 5.34 eV below the conduction-band bottom. It takes more than one electron at once (negative U), and there the charge +3 lies 0.32 eV higher. (+2/+1) lies 1.98 eV above the valence-band top and 5.26 eV below the conduction-band bottom. (+1/0) lies 2.15 eV above the valence-band top and 5.09 eV below the conduction-band bottom. (0/−2) lies 5.89 eV above the valence-band top and 1.35 eV below the conduction-band bottom. It takes more than one electron at once (negative U), and there the charge −1 lies 0.48 eV higher.", "Counting from the valence-band top, the study from r²SCAN's energies, in the same gap, has (+6/+5) at 1.16 eV; (+5/+4) at 1.34 eV; (+4/+1) at 1.77 eV; (+1/0) at 2.19 eV; (0/−2) at 5.82 eV.", "At a charge of 0, it has 1 Si at 2.08 Å and 2 Hf at 2.44 to 2.56 Å, where O had 1 Si at 1.62 Å and 2 Hf at 2.12 to 2.26 Å, and lies 0.4 Å off the site. At a charge of +1, with one unpaired electron and 64% of the atoms' spin on one Se, it has 1 Si at 2.15 Å and 2 Hf at 2.47 to 2.62 Å, where O had 1 Si at 1.62 Å and 2 Hf at 2.12 to 2.26 Å, and lies 0.4 Å off the site. At a charge of +2, it has 1 O at 1.84 Å and 1 Si at 2.20 Å, where O had 1 Si at 1.62 Å and 2 Hf at 2.12 to 2.26 Å (of which 2 Hf are now 2.55 to 2.77 Å away), and lies 0.9 Å off the site.", "The defect's own relaxation in HSE06 gained 0.10 eV at +6, 0.03 eV at +5, 0.02 eV at +4, 0.03 eV at +3, 0.03 eV at +2, 0.03 eV at +1, 0.03 eV at 0, 0.02 eV at −1 and 0.02 eV at −2.", "The following capture's numbers are only for information, and aren't settled, since one of its two states isn't counted as stable. At a charge of +4 the defect can capture an electron from the conduction-band bottom, which frees 5.03 eV. Of that relaxation, 0.30 eV is the correction for the cell's size, mostly for the ions' polarisation beyond it. The motion and its forces are only those within the cell. By the forces that set off that motion, the phonons' mean energy is 50 meV, and so the Huang–Rhys factor is 47. That makes the band 0.81 eV wide at half its height in the cold, and 0.94 eV at 300 K. The two states' parabolas cross 0.74 eV up, which is the classical barrier to capture without light. Any error in HSE06's gap passes into these energies. This capture is at the level (+4/+3), 2.22 eV above the valence-band top and 5.03 eV below the conduction-band bottom. That isn't among the levels above, since the state at a charge of +3 misses being stable by 0.32 eV where it comes nearest.", "At a charge of +6 the correction for the cell's size is 4.0 eV. It takes the charge as a point, and hasn't been tested here at so high a charge, so what rests on that state is less sure than usual.", "The charge +1 is stable by only 0.08 eV, which is within this method's error, so it may not be stable at all. HSE06 often makes so wide a gap too narrow, by a few tenths of an eV or, in the widest, by over 2 eV, so levels may lie further from one edge or both than is given, and one just inside the true gap may be missed."], "on DD-RSH-CAM": ["Our DFT code then relaxed the perfect cell and ten of the defect's structures in DD-RSH-CAM, on the same lattice. The perfect cell's atoms moved by up to 0.01 Å, which gained 0.30 eV, and the defect's structures were given the same moves beforehand. The valence-band top and the gap of 8.89 eV are DD-RSH-CAM's by our DFT code for the crystal's own cell, whose atoms were relaxed likewise, but on a k-mesh and with its symmetry kept. That narrowed the gap by 0.03 eV. DD-RSH-CAM's share of exact exchange falls from 100% at short range to 27% at long range, which is the inverse of the crystal's electronic permittivity, and is half way between at 0.3 Å. Where a band edge is made of d levels whose shell isn't full, DD-RSH-CAM's gap can be far too wide: by 1 to 3 eV in the monoxides from MnO to NiO (Liu et al., 2020, J. Phys.: Condens. Matter 32, 015502). In our tests it is 0.7 eV too wide in TiO₂, whose shell is empty, and in LiCoO₂, whose cobalt has no moment, it is 6.5 eV where HSE06 gives 4.2.", "At each structure's end our DFT code searched for a lower electronic state, with the net spin free. The atoms were held in that search, so it can miss a state that is lower only once they have moved. For the states that count it found none more than 0.03 eV lower.", "At a charge of +6 the defect was also relaxed from the structure and spin that it has in HSE06, which gave no clearly lower state that it holds tightly.", "With r²SCAN, VASP also relaxed the states that are stable or nearly so in a larger supercell, of 252 atoms whose images lie 14.5 Å apart, and corrected them likewise. That changed their energies by +0.55 eV at +6, +0.46 eV at +5, +0.39 eV at +4, +0.21 eV at +3, −0.08 eV at +2, −0.18 eV at +1, −0.17 eV at 0, −0.16 eV at −1 and −0.11 eV at −2. DD-RSH-CAM wasn't run in that cell, and its energies at those charges are given the same changes. A still larger cell might move a level by up to as much again, either way. Any other charge takes the change of the nearest one that was repeated.", "It takes more than one electron at once, but there the charge +5 lies 0.05 eV higher, so near that a negative U isn't shown. (+4/+2) lies 2.99 eV above the valence-band top and 5.91 eV below the conduction-band bottom. It takes more than one electron at once (negative U), and there the charge +3 lies 0.44 eV higher. (+2/+1) lies 3.00 eV above the valence-band top and 5.89 eV below the conduction-band bottom. (+1/0) lies 3.16 eV above the valence-band top and 5.73 eV below the conduction-band bottom. (0/−2) lies 7.09 eV above the valence-band top and 1.80 eV below the conduction-band bottom. It takes more than one electron at once (negative U), and there the charge −1 lies 0.48 eV higher.", "Counting from the valence-band top, the study from r²SCAN's energies, in HSE06's gap of 7.2 eV, has (+6/+5) at 1.16 eV; (+5/+4) at 1.34 eV; (+4/+1) at 1.77 eV; (+1/0) at 2.19 eV; (0/−2) at 5.82 eV. That puts (+6/+5) 6.08 eV, (+5/+4) 5.90 eV, (+4/+1) 5.48 eV, (+1/0) 5.06 eV and (0/−2) 1.42 eV below HSE06's conduction-band bottom.", "At a charge of +2, it has 1 O at 1.82 Å and 1 Si at 2.21 Å, where O had 1 Si at 1.61 Å and 2 Hf at 2.13 to 2.26 Å (of which 2 Hf are now 2.56 to 2.74 Å away), and lies 0.8 Å off the site.", "The defect's own relaxation in DD-RSH-CAM gained 0.18 eV at +6, 0.09 eV at +5, 0.08 eV at +4, 0.07 eV at +3, 0.07 eV at +2, 0.05 eV at +1, 0.03 eV at 0, 0.02 eV at −1 and 0.02 eV at −2.", "The following capture's numbers are only for information, and aren't settled, since one of its two states isn't counted as stable. At a charge of +4 the defect can capture an electron from the conduction-band bottom, which frees 5.46 eV. Of that relaxation, 0.26 eV is the correction for the cell's size, mostly for the ions' polarisation beyond it. The motion and its forces are only those within the cell. By the forces that set off that motion, the phonons' mean energy is 50 meV, and so the Huang–Rhys factor is 49. That makes the band 0.82 eV wide at half its height in the cold, and 0.95 eV at 300 K. The two states' parabolas cross 0.95 eV up, which is the classical barrier to capture without light. Any error in DD-RSH-CAM's gap passes into these energies. This capture is at the level (+4/+3), 3.43 eV above the valence-band top and 5.46 eV below the conduction-band bottom. That isn't among the levels above, since the state at a charge of +3 misses being stable by 0.44 eV where it comes nearest. In that state, with one unpaired electron and 68% of the atoms' spin on one Se, it has 1 O at 1.73 Å, where O had 1 Si at 1.61 Å and 2 Hf at 2.13 to 2.26 Å (of which 2 Hf are now 2.75 to 2.88 Å away and 1 Si is now 3.08 Å away), and lies 0.8 Å off the site, and one Si atom has moved 1.9 Å away from the defect's site.", "At a charge of +6 the correction for the cell's size is 4.0 eV. It takes the charge as a point, and hasn't been tested here at so high a charge, so what rests on that state is less sure than usual.", "The charge +1 is stable by only 0.08 eV, which is within this method's error, so it may not be stable at all."]}, "run_times": ["HSE06 single point, with a search for lower states, in our DFT code, 2 runs (96 atoms): 658 to 1,515 s each on 8 vCPUs (AMD EPYC, Intel Xeon).", "HSE06 relaxation, with a search for lower states, in our DFT code, 11 runs (96 atoms): 410 to 2,429 s each on 8 vCPUs (AMD EPYC, Intel Xeon).", "HSE06 band edges of the host in our DFT code (12 atoms): 18 s on 16 vCPUs (AMD EPYC).", "HSE06 relaxation of the host's own cell in our DFT code (12 atoms): 39 s on 8 vCPUs (AMD EPYC).", "HSE06 band edges of the host in our DFT code (12 atoms): 88 s on 8 vCPUs (Intel Xeon).", "DD-RSH-CAM single point, with a search for lower states, in our DFT code, 2 runs (96 atoms): 839 to 1,531 s each on 8 vCPUs (AMD EPYC).", "DD-RSH-CAM relaxation, with a search for lower states, in our DFT code, 11 runs (96 atoms): 620 to 7,481 s each on 8 vCPUs (AMD EPYC, Intel Xeon).", "DD-RSH-CAM band edges of the host in our DFT code (12 atoms): 33 s on 16 vCPUs (AMD EPYC).", "DD-RSH-CAM relaxation of the host's own cell in our DFT code (12 atoms): 637 s on 8 vCPUs (Intel Xeon).", "DD-RSH-CAM band edges of the host in our DFT code (12 atoms): 148 s on 8 vCPUs (Intel Xeon).", "HSE06 single point of a reference in our DFT code, 2 runs (2 to 3 atoms): 10 to 26 s each on 8 vCPUs (AMD EPYC).", "r²SCAN single point, with a search for lower states, in our DFT code, 7 runs (96 atoms): 58 to 261 s each on 8 vCPUs (AMD EPYC, Intel Xeon).", "r²SCAN single point of a reference in our DFT code, 2 runs (2 to 3 atoms): 4 to 9 s each on 8 vCPUs (AMD EPYC).", "G₀W₀ of the host in our DFT code (12 atoms): 10 s on 16 vCPUs (AMD EPYC).", "G₀W₀ of a doped supercell in our DFT code, 4 runs (96 atoms): 86 to 178 s each on 16 vCPUs (AMD EPYC, Intel Xeon)."]}